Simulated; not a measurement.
{"formula": "Fe2MnAl", "space_group": "P4/mmm", "property": "plasma frequency and Fermi velocity", "method": {"name": "r²SCAN", "program": "The DFT code and BoltzTraP2 26.3.1", "known_error": "In our tests on 28 metals, its plasma frequencies missed the measured ones by 13% in the median and were mostly too high, most of all in the magnets Fe and FeSn, at 1.7 and 2.6 times the measured."}, "notes": ["BoltzTraP2 interpolated the bands from 855 irreducible k-points. The sums over the Fermi surface are at 300 K, without spin–orbit coupling. The plasma frequency is Drude's, unscreened. All electrons are taken to have one mean free path λ, which isn't calculated. Correlations that make electrons heavier are left out.", "These are the figures of the magnetic order that is given, and can change much with that order.", "The remaining notes are on the crystal's structure and ground state.", "r²SCAN puts the magnetic metals Cr, Fe and Co too low in energy beside many of their compounds, so one that has been made can seem unstable, most of all where that element is among its competing phases.", "r²SCAN can give a metal moments that are too large, or that the real one lacks, and can choose the wrong order."], "caution": "The crystal's structure or ground state is in some doubt; see the notes after the results.", "structure": {"cell": {"a": 3.583, "c": 3.929}, "sites": [["Fe", "2e", 0, 0.5, 0.5], ["Mn", "1a", 0, 0, 0], ["Al", "1c", 0.5, 0.5, 0]], "relaxed_in": "r²SCAN", "starting_structure": "a calculated one from the Open Quantum Materials Database"}, "values": {"plasma_frequency_eV": 3.8, "rms_fermi_velocity_1e5_m_per_s": 3.41, "resistivity_times_mean_free_path_1e-16_ohm_m2": 14.2, "lowest_plasma_frequency_eV": 3.39, "highest_plasma_frequency_eV": 4.0, "resistivity_times_mean_free_path_along_best_axis_1e-16_ohm_m2": 13.8, "resistivity_times_mean_free_path_along_worst_axis_1e-16_ohm_m2": 15.2, "spin_polarisation_of_current_percent": 24}, "ground_state": {"method": "r²SCAN", "program": "dft", "energy_above_hull_meV_per_atom": 37, "magnetic_order": "ferromagnetic"}, "notes_on_the_results": {"notes": ["The plasma frequency is 4.00 eV in the ab plane and 3.39 along c, with a root mean square of 3.80.", "The resistivity times λ is 13.8 × 10⁻¹⁶ Ω m² in the ab plane and 15.2 along c, with a harmonic mean of 14.2.", "The mean plasma frequency is 3.00 eV for the majority spin and 2.34 eV for the minority spin, which add in squares. In these sums the two spins have 0.09 and 0.51 states per eV and atom, with root-mean-square velocities of 6.84 and 2.28 × 10⁵ m/s. With one relaxation time, the current's spin polarisation is 24%, in favour of the majority spin.", "The remaining notes are on the crystal's structure and ground state.", "The crystal's relaxation moved far from the starting structure.", "Another structure of this formula, one from the Materials Project in space group F-43m, lies 23 meV per atom below the crystal."]}, "run_times": {"this_property": ["r²SCAN single point with band energies (4 atoms, 4,056 k-points, bands at 135 k-points, spin-polarised): 26 s on 4 vCPUs (AMD EPYC).", "r²SCAN single point with band energies, 4 runs (4 atoms, 4,056 k-points, spin-polarised): from 10 s to 12 s (both of those: bands at 320 k-points) on 16 vCPUs (AMD EPYC), summing to 45 s.", "BoltzTraP2, band interpolation and Boltzmann transport, 3 runs (4 atoms, 9 bands): from 12 s (135 irreducible k-points) to 18 s (855 irreducible k-points) on 4 vCPUs (AMD EPYC), summing to 43 s.", "Together these used 17 vCPU-minutes."]}}